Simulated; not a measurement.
{"formula": "SrPd2Sb2", "space_group": "I4/mmm", "property": "surface energy and work function", "of": {"face": "(1 0 3)", "termination": "Pd, with Sb at 0.41 Å beneath it as cut"}, "method": {"name": "r²SCAN on a slab", "program": "dft", "known_error": "In our r²SCAN tests, work functions were 0.2 eV too low on average and up to 0.7 (37 faces of 16 crystals), and five elements' mean surface energies within 21% of measurement; compounds' are untested."}, "notes": ["The surface stress is rough: in our test on one face of a metal, it went from 0.8 to 1.9 N/m with the mesh and the thickness.", "The slab is bare and stoichiometric. A learned potential (PET-OMat) chose its cut and starting positions, from which r²SCAN relaxed it, with its middle held. A reconstruction may have been missed, and no other thickness was tried.", "The values leave out spin–orbit coupling.", "The remaining notes are on the crystal's structure and ground state.", "A real form can lie above another if it is made at high pressure or temperature. DFT can also misrank two forms, as r²SCAN puts rutile above anatase, and hcp Co above bcc."], "caution": "Some of these results are doubtful; see the notes after them.", "structure": {"cell": {"a": 4.648, "c": 11.011}, "sites": [["Sr", "2a", 0, 0, 0], ["Pd", "4d", 0, 0.5, 0.25], ["Sb", "4e", 0, 0, 0.3687]], "relaxed_in": "r²SCAN", "starting_structure": "a calculated one from the Materials Project", "slab": {"atoms": 25, "thickness_A": 14.4, "surface_cell": {"a": 4.65, "b": 9.18, "gamma": 104.7}}}, "values": {"surface_energy_J_per_m2": 0.53, "work_function_eV": 3.88, "tensile_surface_stress_averaged_over_directions_N_per_m": 0.3, "outer_atoms_move_out_from_slab_middle_A": {"Pd": -0.62}}, "ground_state": {"method": "r²SCAN", "program": "dft", "energy_above_hull_meV_per_atom": 12, "magnetic_order": "none"}, "notes_on_the_results": {"notes": ["Relaxed in a learned potential, the crystal itself gains a little by distorting, which may have lowered this surface energy by up to 0.02 J/m².", "The cut breaks 14.5 Sr–Pd (3.60 Å), 9.7 Sr–Sb (3.59 Å), 4.8 Pd–Pd (3.29 Å), 4.8 Pd–Sb (2.67 Å) and 2.4 Sb–Sb (2.89 Å) bonds per nm², for the two new faces together.", "The remaining notes are on the crystal's structure and ground state.", "The crystal lies 12 meV per atom above another structure of this formula, one from the Materials Project in space group P4/nmm."]}, "run_times": {"this_property": ["The learned potential PET-OMat, first guess at the structure, which DFT may not use (5 atoms): 10 s on 4 vCPUs (AMD EPYC).", "The learned potential PET-OMat, screening and relaxations of candidate slabs, 3 runs (at most 112 atoms): from 50 s (1 face) to 2.5 min (12 faces) on 16 vCPUs, summing to 4.2 min.", "r²SCAN relaxation in a fixed cell (25 atoms, 32 k-points, cell with vacuum, 5 steps): 6.0 min on 4 vCPUs (Intel Xeon Platinum 8488C).", "r²SCAN relaxation in a fixed cell, 4 runs (cell with vacuum): from 29 s (15 atoms, 64 k-points, 4 steps) to 2.6 min (40 atoms, 24 k-points, 5 steps) on 16 vCPUs (Intel Xeon), summing to 5.8 min.", "r²SCAN single point, 6 runs: from 31 s (10 atoms, 864 k-points) to 3.0 min (40 atoms, 54 k-points, cell with vacuum) on 16 vCPUs, summing to 8.7 min.", "r²SCAN single point, 4 runs: from 28 s (5 atoms, 12×12×12 k-mesh) to 2.5 min (15 atoms, 144 k-points, cell with vacuum) on 4 vCPUs, summing to 4.9 min.", "Together these used 5.8 vCPU-hours.", "These runs were for 5 cuts of its faces together."]}}